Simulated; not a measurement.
{"material": "amorphous Ga₀.₆Zn₀.₄O₁.₃ on Si", "family": "amorphous insulators on silicon, germanium and other cubic channels", "design": {"channel": "Si", "host": "Ga", "guest": "Zn", "share": 0.4, "nitrogen": 0}, "what": "one periodic stack of amorphous Ga₀.₆Zn₀.₄O₁.₃ and Si(001), with two interfaces", "formula": "Ga36Zn24O94Si88", "method": "A stack is periodic, with two abrupt interfaces on Si(001), and has no native oxide, interlayer, hydrogen or fixed charge. The insulator has just enough extra anions to take the electrons of the faces' cut bonds. The insulator was melted and quenched between the faces by the learned potential PET-MAD, with every mass set to 25 u, under restraints that keep the channel whole, its back bonds free of anions, the anions apart and the film unpolarised. Then r²SCAN relaxed it for up to about eight steps at one k-point, with the channel's inner planes held, and lined up the two sides by the potentials at their atoms. The insulator's edges are medians over 6 cells of the glass alone, which PET-MAD quenched and r²SCAN relaxed. They are from PBE0 with 1/ε∞ of exact exchange, in one snapshot of PET-MAD's zero-point and 300 K vibrations. The channel's edges are HSE06's at r²SCAN's lattice, with the valence edge raised as spin–orbit coupling raises r²SCAN's. The code is our DFT code, but for the channel's lattice and spin–orbit shift and the glass's ε∞, which are VASP's.", "check_against_measurements": {"summary": "This method failed its check, against internal photoemission from one group on 12 channels and photoemission from seven groups on silicon. Between channels, a change in the insulator's conduction edge over the channel's valence edge was 0.68 eV off (root mean square), where 0.5 was allowed and predicting no change gives 0.70. A change of insulator was 0.69 eV off for electrons, against 0.64, and 0.87 for holes, against 0.92. Without silica, both were about twice as far off as predicting no change. Against internal photoemission, the conduction edges of insulators other than silica lay 0.5 eV too low on silicon, on average, and 0.5 eV too high on germanium. Barriers for holes were 0.7 eV too high on average, and Al₂O₃'s and HfO₂'s on silicon 0.9 to 2.3 eV too high. Nine of the alloy channels weren't compared, SiGe among them. The channel's gap, which the barrier for electrons subtracts, is unchecked, as are the density, the permittivity and the bonds.", "properties": {}}, "caveats": ["The potential feels no long-range field, and it sets where the ions near the interface end up, and so the interface's dipole. Melting eight pairs again in r²SCAN moved their mean barriers by up to 0.7 eV, and the standard errors leave that out.", "A stack has a gap if r²SCAN gives it over 0.3 eV at its one k-point. The others are averaged in, and the mean is unsound if they are the majority.", "By our own rule, a cell is partly crystallised if its cations' strongest Bragg peak is over half a perfect crystal's. Glassy ones have 0.15 to 0.4 of it, and some lie between.", "The hybrid's gaps of these glasses can miss those of real films by about 2 eV either way. Silica's is 9.9 eV against a measured 8.9 (Afanas'ev and Stesmans, 2000)."], "this_stack": {"electron_barrier_ev": null, "hole_barrier_ev": null, "r2scan_gap_at_one_k_point_ev": 0.041}, "mean_of_all_stacks": {"electron_barrier_ev": null, "hole_barrier_ev": null, "percent_with_a_gap": 30.0}, "partly_crystallised": false, "strongest_bragg_peak_of_the_cations": 0.17, "mean_atom_of_the_channel_faces": {"bonds_to_insulator_anions": 2.062, "bonds_to_insulator_cations": 0.062, "bonds_along_the_face": 0.0, "share_with_under_four_bonds": 0.0}, "largest_force_left_ev_angstrom": 0.044, "quench_ps": 14.4, "structure_from_learned_potential": {"lattice_angstrom": [[10.88, 0.0, 0.0], [0.0, 10.88, 0.0], [0.0, 0.0, 32.944]], "sites_fractional": [["Si", 0.9695, 0.9734, 0.4201], ["Si", 0.2559, 0.2696, 0.4136], ["Si", 0.0205, 0.5154, 0.4099], ["Si", 0.2251, 0.7258, 0.4146], ["Si", 0.5162, 0.0141, 0.4143], ["Si", 0.7085, 0.2363, 0.4161], ["Si", 0.4675, 0.4743, 0.4109], ["Si", 0.7738, 0.7553, 0.4104], ["Si", 0.1254, 0.3743, 0.3689], ["Si", 0.3692, 0.1222, 0.3743], ["Si", 0.1198, 0.8762, 0.3755], ["Si", 0.3699, 0.6263, 0.372], ["Si", 0.6138, 0.3712, 0.3698], ["Si", 0.8684, 0.1278, 0.3784], ["Si", 0.6262, 0.8722, 0.3731], ["Si", 0.8793, 0.6213, 0.3683], ["Si", 0.9943, 0.2453, 0.3322], ["Si", 0.2464, 0.9978, 0.3324], ["Si", 0.0028, 0.7526, 0.3299], ["Si", 0.2499, 0.5012, 0.3292], ["Si", 0.4923, 0.2438, 0.3298], ["Si", 0.7515, 0.001, 0.3322], ["Si", 0.4995, 0.7498, 0.3315], ["Si", 0.7464, 0.4963, 0.3304], ["Si", 0.125, 0.125, 0.289], ["Si", 0.375, 0.375, 0.289], ["Si", 0.125, 0.625, 0.289], ["Si", 0.375, 0.875, 0.289], ["Si", 0.625, 0.125, 0.289], ["Si", 0.875, 0.375, 0.289], ["Si", 0.625, 0.625, 0.289], ["Si", 0.875, 0.875, 0.289], ["Si", 0.0, 0.0, 0.2477], ["Si", 0.25, 0.25, 0.2477], ["Si", 0.0, 0.5, 0.2477], ["Si", 0.25, 0.75, 0.2477], ["Si", 0.5, 0.0, 0.2477], ["Si", 0.75, 0.25, 0.2477], ["Si", 0.5, 0.5, 0.2477], ["Si", 0.75, 0.75, 0.2477], ["Si", 0.125, 0.375, 0.2064], ["Si", 0.375, 0.125, 0.2064], ["Si", 0.125, 0.875, 0.2064], ["Si", 0.375, 0.625, 0.2064], ["Si", 0.625, 0.375, 0.2064], ["Si", 0.875, 0.125, 0.2064], ["Si", 0.625, 0.875, 0.2064], ["Si", 0.875, 0.625, 0.2064], ["Si", 0.0, 0.25, 0.1651], ["Si", 0.25, 0.0, 0.1651], ["Si", 0.0, 0.75, 0.1651], ["Si", 0.25, 0.5, 0.1651], ["Si", 0.5, 0.25, 0.1651], ["Si", 0.75, 0.0, 0.1651], ["Si", 0.5, 0.75, 0.1651], ["Si", 0.75, 0.5, 0.1651], ["Si", 0.125, 0.125, 0.1238], ["Si", 0.375, 0.375, 0.1238], ["Si", 0.125, 0.625, 0.1238], ["Si", 0.375, 0.875, 0.1238], ["Si", 0.625, 0.125, 0.1238], ["Si", 0.875, 0.375, 0.1238], ["Si", 0.625, 0.625, 0.1238], ["Si", 0.875, 0.875, 0.1238], ["Si", 0.0056, 0.9925, 0.0821], ["Si", 0.2507, 0.2521, 0.0823], ["Si", 0.0003, 0.5017, 0.081], ["Si", 0.2532, 0.7468, 0.0804], ["Si", 0.4998, 0.0032, 0.0822], ["Si", 0.7526, 0.2491, 0.081], ["Si", 0.5072, 0.4954, 0.0816], ["Si", 0.7491, 0.7536, 0.0819], ["Si", 0.1333, 0.3821, 0.0394], ["Si", 0.3802, 0.1304, 0.041], ["Si", 0.1297, 0.8689, 0.037], ["Si", 0.3873, 0.624, 0.0401], ["Si", 0.6319, 0.3726, 0.0371], ["Si", 0.8811, 0.1199, 0.0421], ["Si", 0.6324, 0.893, 0.04], ["Si", 0.8679, 0.6216, 0.041], ["Si", 0.032, 0.2225, 0.0048], ["Si", 0.2441, 0.0199, 0.9991], ["Si", 0.9697, 0.7666, 0.9985], ["Si", 0.2837, 0.4828, 0.9969], ["Si", 0.4836, 0.2664, 0.9951], ["Si", 0.7766, 0.9918, 0.994], ["Si", 0.5324, 0.7437, 0.0026], ["Si", 0.7206, 0.5157, 0.9881], ["Ga", 0.0824, 0.9948, 0.7637], ["Zn", 0.578, 0.5101, 0.854], ["Ga", 0.2613, 0.95, 0.5842], ["O", 0.8056, 0.4449, 0.7512], ["Zn", 0.7704, 0.5462, 0.5617], ["Zn", 0.9993, 0.1355, 0.9174], ["O", 0.3202, 0.5022, 0.6789], ["O", 0.8508, 0.4633, 0.6616], ["O", 0.4586, 0.9423, 0.452], ["O", 0.0508, 0.2867, 0.6213], ["O", 0.0131, 0.0024, 0.4676], ["Ga", 0.3757, 0.3995, 0.7907], ["Ga", 0.2856, 0.5348, 0.6255], ["O", 0.6395, 0.6629, 0.8199], ["Ga", 0.0968, 0.807, 0.9115], ["Ga", 0.5734, 0.0808, 0.7367], ["O", 0.7304, 0.3156, 0.4566], ["O", 0.2907, 0.3906, 0.5952], ["O", 0.4942, 0.764, 0.9538], ["O", 0.8077, 0.9011, 0.8441], ["Ga", 0.8361, 0.0448, 0.6023], ["O", 0.5502, 0.8804, 0.8698], ["O", 0.8753, 0.8788, 0.9872], ["Ga", 0.3054, 0.5946, 0.9059], ["O", 0.4047, 0.323, 0.7396], ["Ga", 0.5894, 0.6312, 0.9303], ["O", 0.4144, 0.3004, 0.5156], ["O", 0.7359, 0.6651, 0.4477], ["O", 0.1345, 0.1202, 0.9892], ["O", 0.7024, 0.9669, 0.7245], ["O", 0.6582, 0.6592, 0.9907], ["O", 0.6163, 0.1209, 0.4272], ["Zn", 0.8887, 0.2874, 0.6568], ["Zn", 0.1517, 0.571, 0.7461], ["O", 0.4967, 0.0296, 0.5333], ["Ga", 0.4382, 0.7883, 0.6452], ["Zn", 0.4792, 0.6818, 0.795], ["Ga", 0.9421, 0.8101, 0.8281], ["O", 0.9586, 0.9209, 0.7317], ["Zn", 0.4067, 0.8645, 0.9121], ["O", 0.3709, 0.5588, 0.7694], ["O", 0.8853, 0.7076, 0.787], ["O", 0.1308, 0.6048, 0.6186], ["Zn", 0.5951, 0.6588, 0.4826], ["O", 0.6271, 0.1424, 0.8584], ["Ga", 0.2123, 0.2485, 0.6157], ["Ga", 0.5008, 0.658, 0.5641], ["Zn", 0.6266, 0.1329, 0.9171], ["O", 0.0597, 0.6753, 0.7062], ["Ga", 0.9896, 0.0714, 0.5154], ["O", 0.2243, 0.9004, 0.7527], ["O", 0.9445, 0.4823, 0.8855], ["O", 0.2566, 0.2992, 0.811], ["Zn", 0.8399, 0.2638, 0.7551], ["Zn", 0.4056, 0.1717, 0.5522], ["O", 0.0754, 0.9056, 0.8132], ["O", 0.7331, 0.6881, 0.9017], ["Zn", 0.7802, 0.5579, 0.7966], ["O", 0.3778, 0.3706, 0.9863], ["Ga", 0.4512, 0.1422, 0.6605], ["Zn", 0.078, 0.5501, 0.8442], ["Ga", 0.4503, 0.954, 0.8304], ["Ga", 0.8522, 0.0206, 0.7004], ["O", 0.3014, 0.9843, 0.9541], ["Ga", 0.2809, 0.3534, 0.7031], ["O", 0.4525, 0.0066, 0.6963], ["Zn", 0.8867, 0.3686, 0.9299], ["Zn", 0.4359, 0.5952, 0.7143], ["O", 0.1644, 0.2041, 0.9], ["O", 0.508, 0.3769, 0.823], ["O", 0.4021, 0.6546, 0.6113], ["O", 0.2699, 0.7707, 0.459], ["Ga", 0.3174, 0.4199, 0.5382], ["O", 0.8682, 0.8633, 0.4264], ["O", 0.5036, 0.1448, 0.608], ["O", 0.6075, 0.7974, 0.6562], ["Ga", 0.6834, 0.789, 0.858], ["O", 0.0058, 0.718, 0.9509], ["Ga", 0.3826, 0.8925, 0.7319], ["O", 0.1629, 0.4558, 0.5218], ["Zn", 0.7926, 0.4818, 0.4646], ["O", 0.369, 0.8045, 0.8157], ["O", 0.059, 0.1552, 0.7616], ["Zn", 0.5505, 0.4057, 0.5006], ["Ga", 0.9505, 0.302, 0.5752], ["Zn", 0.9602, 0.5673, 0.6332], ["O", 0.2974, 0.2273, 0.6649], ["O", 0.1315, 0.6531, 0.7967], ["O", 0.3644, 0.371, 0.4234], ["O", 0.6314, 0.228, 0.7644], ["O", 0.7045, 0.9381, 0.5878], ["O", 0.2555, 0.7589, 0.9023], ["Ga", 0.5485, 0.9982, 0.5844], ["O", 0.6275, 0.4759, 0.9496], ["Ga", 0.893, 0.6238, 0.9143], ["Ga", 0.6464, 0.2705, 0.8213], ["O", 0.8268, 0.2115, 0.6012], ["Zn", 0.1566, 0.7532, 0.6627], ["Ga", 0.731, 0.7874, 0.6157], ["O", 0.8507, 0.5179, 0.9603], ["Ga", 0.8885, 0.3443, 0.8465], ["O", 0.9653, 0.4555, 0.452], ["O", 0.8248, 0.2145, 0.8105], ["O", 0.8617, 0.1875, 0.7031], ["Ga", 0.2341, 0.0557, 0.9066], ["Ga", 0.114, 0.2992, 0.7813], ["O", 0.6927, 0.5125, 0.5123], ["Ga", 0.6522, 0.8092, 0.7111], ["O", 0.4428, 0.5286, 0.5372], ["O", 0.5201, 0.5208, 0.4539], ["O", 0.044, 0.7311, 0.5387], ["O", 0.9957, 0.7205, 0.873], ["O", 0.4729, 0.5968, 0.891], ["O", 0.1194, 0.6208, 0.424], ["O", 0.1482, 0.3956, 0.7345], ["O", 0.9677, 0.2533, 0.9618], ["O", 0.1768, 0.2351, 0.4529], ["O", 0.8916, 0.7316, 0.6108], ["Ga", 0.9341, 0.7486, 0.7347], ["Ga", 0.5688, 0.337, 0.7248], ["O", 0.593, 0.4941, 0.7059], ["O", 0.8612, 0.9611, 0.6491], ["Zn", 0.0801, 0.3466, 0.4833], ["O", 0.518, 0.2022, 0.9535], ["O", 0.5138, 0.7668, 0.5204], ["O", 0.4164, 0.9063, 0.6059], ["O", 0.3253, 0.777, 0.6858], ["O", 0.9527, 0.9845, 0.5625], ["O", 0.4757, 0.9957, 0.7756], ["O", 0.2504, 0.1209, 0.5812], ["O", 0.2687, 0.9025, 0.5306], ["O", 0.7407, 0.0425, 0.9499], ["O", 0.351, 0.0048, 0.872], ["O", 0.1424, 0.8705, 0.615], ["O", 0.0789, 0.9732, 0.9082], ["O", 0.2366, 0.5008, 0.8663], ["O", 0.872, 0.2261, 0.888], ["O", 0.7842, 0.6988, 0.7092], ["Ga", 0.4229, 0.9033, 0.5037], ["Ga", 0.2102, 0.7987, 0.8009], ["Zn", 0.165, 0.7807, 0.5023], ["O", 0.58, 0.2035, 0.6906], ["Zn", 0.7976, 0.0805, 0.8515], ["Zn", 0.2236, 0.3301, 0.8693], ["O", 0.9916, 0.2342, 0.5254], ["O", 0.9247, 0.4717, 0.574], ["O", 0.5088, 0.7608, 0.7367], ["O", 0.2436, 0.5454, 0.9548], ["Ga", 0.0078, 0.8263, 0.5832], ["O", 0.6584, 0.6598, 0.5864], ["Ga", 0.7632, 0.5237, 0.7045], ["O", 0.0153, 0.3976, 0.8134], ["O", 0.7349, 0.4238, 0.8378], ["Zn", 0.0758, 0.5647, 0.5563]]}, "structure_after_r2scan": {"lattice_angstrom": [[10.88, 0.0, 0.0], [0.0, 10.88, 0.0], [0.0, 0.0, 32.944]], "sites_fractional": [["Si", 0.968, 0.9712, 0.4201], ["Si", 0.2529, 0.2694, 0.4133], ["Si", 0.0174, 0.5176, 0.4103], ["Si", 0.2226, 0.7267, 0.4149], ["Si", 0.5135, 0.013, 0.4136], ["Si", 0.7036, 0.2352, 0.4168], ["Si", 0.4645, 0.4727, 0.4107], ["Si", 0.7707, 0.756, 0.4109], ["Si", 0.1225, 0.3759, 0.3692], ["Si", 0.3671, 0.1225, 0.3743], ["Si", 0.1182, 0.8764, 0.3756], ["Si", 0.3687, 0.6272, 0.3727], ["Si", 0.6123, 0.3708, 0.3701], ["Si", 0.8673, 0.1279, 0.3797], ["Si", 0.625, 0.8727, 0.3729], ["Si", 0.8761, 0.6221, 0.3686], ["Si", 0.9933, 0.2452, 0.3324], ["Si", 0.246, 0.9975, 0.3321], ["Si", 0.0017, 0.7516, 0.3301], ["Si", 0.2492, 0.5013, 0.3296], ["Si", 0.4915, 0.2434, 0.3299], ["Si", 0.7516, 0.0012, 0.3325], ["Si", 0.4989, 0.7496, 0.3314], ["Si", 0.7454, 0.4952, 0.3304], ["Si", 0.125, 0.125, 0.289], ["Si", 0.375, 0.375, 0.289], ["Si", 0.125, 0.625, 0.289], ["Si", 0.375, 0.875, 0.289], ["Si", 0.625, 0.125, 0.289], ["Si", 0.875, 0.375, 0.289], ["Si", 0.625, 0.625, 0.289], ["Si", 0.875, 0.875, 0.289], ["Si", 0.0, 0.0, 0.2477], ["Si", 0.25, 0.25, 0.2477], ["Si", 0.0, 0.5, 0.2477], ["Si", 0.25, 0.75, 0.2477], ["Si", 0.5, 0.0, 0.2477], ["Si", 0.75, 0.25, 0.2477], ["Si", 0.5, 0.5, 0.2477], ["Si", 0.75, 0.75, 0.2477], ["Si", 0.125, 0.375, 0.2064], ["Si", 0.375, 0.125, 0.2064], ["Si", 0.125, 0.875, 0.2064], ["Si", 0.375, 0.625, 0.2064], ["Si", 0.625, 0.375, 0.2064], ["Si", 0.875, 0.125, 0.2064], ["Si", 0.625, 0.875, 0.2064], ["Si", 0.875, 0.625, 0.2064], ["Si", 0.0, 0.25, 0.1651], ["Si", 0.25, 0.0, 0.1651], ["Si", 0.0, 0.75, 0.1651], ["Si", 0.25, 0.5, 0.1651], ["Si", 0.5, 0.25, 0.1651], ["Si", 0.75, 0.0, 0.1651], ["Si", 0.5, 0.75, 0.1651], ["Si", 0.75, 0.5, 0.1651], ["Si", 0.125, 0.125, 0.1238], ["Si", 0.375, 0.375, 0.1238], ["Si", 0.125, 0.625, 0.1238], ["Si", 0.375, 0.875, 0.1238], ["Si", 0.625, 0.125, 0.1238], ["Si", 0.875, 0.375, 0.1238], ["Si", 0.625, 0.625, 0.1238], ["Si", 0.875, 0.875, 0.1238], ["Si", 0.0064, 0.9908, 0.0823], ["Si", 0.252, 0.2498, 0.0822], ["Si", 0.0032, 0.4974, 0.0819], ["Si", 0.2522, 0.7461, 0.0805], ["Si", 0.4995, 0.0032, 0.082], ["Si", 0.7527, 0.25, 0.0815], ["Si", 0.5057, 0.4974, 0.082], ["Si", 0.7454, 0.7566, 0.0818], ["Si", 0.1352, 0.3811, 0.0398], ["Si", 0.3796, 0.1274, 0.0401], ["Si", 0.1294, 0.8667, 0.0363], ["Si", 0.3834, 0.6225, 0.0401], ["Si", 0.631, 0.3753, 0.0384], ["Si", 0.8824, 0.1213, 0.0438], ["Si", 0.6306, 0.8962, 0.0382], ["Si", 0.8786, 0.6303, 0.0452], ["Si", 0.0304, 0.2245, 0.0064], ["Si", 0.2393, 0.0201, 0.9984], ["Si", 0.968, 0.7646, 0.9988], ["Si", 0.2856, 0.4767, 0.9973], ["Si", 0.4882, 0.2644, 0.997], ["Si", 0.7838, 0.996, 0.9951], ["Si", 0.5276, 0.7421, 0.0034], ["Si", 0.692, 0.5092, 0.9847], ["Ga", 0.0532, 0.9852, 0.762], ["Zn", 0.5488, 0.5039, 0.8524], ["Ga", 0.239, 0.9424, 0.5826], ["O", 0.7824, 0.4317, 0.7503], ["Zn", 0.7557, 0.5503, 0.5625], ["Zn", 0.9448, 0.1179, 0.9235], ["O", 0.2941, 0.4921, 0.6781], ["O", 0.8319, 0.4524, 0.6608], ["O", 0.4534, 0.9368, 0.4499], ["O", 0.0331, 0.283, 0.6205], ["O", 0.0155, 0.9966, 0.4676], ["Ga", 0.3468, 0.3898, 0.7888], ["Ga", 0.2662, 0.5256, 0.624], ["O", 0.608, 0.6529, 0.8181], ["Ga", 0.0731, 0.803, 0.911], ["Ga", 0.5432, 0.0693, 0.7362], ["O", 0.7217, 0.3155, 0.4576], ["O", 0.2757, 0.3818, 0.5937], ["O", 0.4826, 0.7638, 0.955], ["O", 0.7738, 0.8869, 0.8396], ["Ga", 0.8121, 0.0379, 0.5996], ["O", 0.5184, 0.8742, 0.8684], ["O", 0.8719, 0.8751, 0.9894], ["Ga", 0.2804, 0.5902, 0.9052], ["O", 0.379, 0.3121, 0.7385], ["Ga", 0.5616, 0.6335, 0.9278], ["O", 0.4045, 0.2953, 0.5138], ["O", 0.731, 0.667, 0.4484], ["O", 0.131, 0.1222, 0.9905], ["O", 0.6738, 0.9564, 0.7249], ["O", 0.6509, 0.654, 0.9941], ["O", 0.612, 0.1194, 0.4282], ["Zn", 0.8717, 0.2767, 0.6561], ["Zn", 0.1323, 0.5625, 0.7445], ["O", 0.4689, 0.0177, 0.5304], ["Ga", 0.4156, 0.7809, 0.6434], ["Zn", 0.4473, 0.6743, 0.7926], ["Ga", 0.9133, 0.799, 0.8261], ["O", 0.9297, 0.9106, 0.7302], ["Zn", 0.3812, 0.8681, 0.9132], ["O", 0.3389, 0.5491, 0.7674], ["O", 0.8587, 0.6949, 0.7857], ["O", 0.1114, 0.5955, 0.6172], ["Zn", 0.5893, 0.6572, 0.4831], ["O", 0.6063, 0.1451, 0.8596], ["Ga", 0.1936, 0.2413, 0.6134], ["Ga", 0.4845, 0.6541, 0.5634], ["Zn", 0.6618, 0.1688, 0.9174], ["O", 0.0391, 0.6675, 0.7056], ["Ga", 0.9852, 0.0657, 0.5155], ["O", 0.1962, 0.8912, 0.7517], ["O", 0.9186, 0.4861, 0.8856], ["O", 0.2297, 0.2914, 0.811], ["Zn", 0.818, 0.2504, 0.7549], ["Zn", 0.3794, 0.1606, 0.5468], ["O", 0.0452, 0.8958, 0.8118], ["O", 0.706, 0.6878, 0.9004], ["Zn", 0.7521, 0.5476, 0.7945], ["O", 0.3794, 0.3644, 0.9859], ["Ga", 0.4285, 0.1318, 0.6583], ["Zn", 0.0498, 0.5412, 0.8434], ["Ga", 0.4121, 0.9429, 0.8295], ["Ga", 0.8208, 0.0091, 0.6988], ["O", 0.2858, 0.989, 0.9516], ["Ga", 0.2541, 0.3419, 0.7017], ["O", 0.4233, 0.0008, 0.6962], ["Zn", 0.8947, 0.3774, 0.9325], ["Zn", 0.4138, 0.5816, 0.7127], ["O", 0.1196, 0.1982, 0.8982], ["O", 0.4796, 0.3721, 0.8215], ["O", 0.3817, 0.6463, 0.61], ["O", 0.2633, 0.7743, 0.4601], ["Ga", 0.3083, 0.4143, 0.537], ["O", 0.8658, 0.8624, 0.4274], ["O", 0.4803, 0.1364, 0.606], ["O", 0.5836, 0.7933, 0.6558], ["Ga", 0.6485, 0.7796, 0.8553], ["O", 0.9892, 0.7103, 0.9513], ["Ga", 0.3521, 0.8816, 0.7289], ["O", 0.1536, 0.4521, 0.5209], ["Zn", 0.7853, 0.4831, 0.4641], ["O", 0.3359, 0.7917, 0.8159], ["O", 0.0259, 0.1459, 0.763], ["Zn", 0.5447, 0.401, 0.4999], ["Ga", 0.9329, 0.2965, 0.5741], ["Zn", 0.9401, 0.556, 0.6313], ["O", 0.2742, 0.2167, 0.6633], ["O", 0.103, 0.641, 0.7963], ["O", 0.3614, 0.3701, 0.4234], ["O", 0.6048, 0.2163, 0.7644], ["O", 0.6808, 0.9331, 0.5846], ["O", 0.2325, 0.7546, 0.9044], ["Ga", 0.5239, 0.9909, 0.5813], ["O", 0.5967, 0.48, 0.9474], ["Ga", 0.8661, 0.6268, 0.9141], ["Ga", 0.6174, 0.2667, 0.8202], ["O", 0.8104, 0.2047, 0.6003], ["Zn", 0.1312, 0.7439, 0.6603], ["Ga", 0.7136, 0.7895, 0.6165], ["O", 0.8263, 0.5206, 0.9613], ["Ga", 0.8567, 0.3346, 0.849], ["O", 0.9592, 0.4554, 0.4517], ["O", 0.8006, 0.2044, 0.8117], ["O", 0.8375, 0.1754, 0.7022], ["Ga", 0.1978, 0.055, 0.9052], ["Ga", 0.0863, 0.2894, 0.7817], ["O", 0.6856, 0.5121, 0.5122], ["Ga", 0.6257, 0.7976, 0.7107], ["O", 0.4375, 0.5175, 0.5383], ["O", 0.5164, 0.519, 0.4538], ["O", 0.0246, 0.7233, 0.5362], ["O", 0.966, 0.7223, 0.8735], ["O", 0.4463, 0.5952, 0.8891], ["O", 0.1167, 0.6221, 0.4256], ["O", 0.1246, 0.3844, 0.7352], ["O", 0.9604, 0.2563, 0.9646], ["O", 0.1739, 0.2329, 0.4527], ["O", 0.8721, 0.7238, 0.6093], ["Ga", 0.9089, 0.7368, 0.7329], ["Ga", 0.5443, 0.3243, 0.7237], ["O", 0.5697, 0.4817, 0.7057], ["O", 0.8235, 0.9486, 0.647], ["Zn", 0.0718, 0.3424, 0.4822], ["O", 0.5466, 0.201, 0.9582], ["O", 0.4929, 0.7594, 0.5189], ["O", 0.3934, 0.8994, 0.6045], ["O", 0.299, 0.7728, 0.6831], ["O", 0.9329, 0.9778, 0.5609], ["O", 0.4459, 0.9843, 0.7754], ["O", 0.2267, 0.1139, 0.5783], ["O", 0.2457, 0.8973, 0.5289], ["O", 0.7747, 0.0542, 0.9496], ["O", 0.3116, 0.9981, 0.8698], ["O", 0.1193, 0.8629, 0.6129], ["O", 0.049, 0.9676, 0.9119], ["O", 0.206, 0.4942, 0.8676], ["O", 0.8309, 0.2403, 0.8955], ["O", 0.7582, 0.6868, 0.7085], ["Ga", 0.3974, 0.8898, 0.4993], ["Ga", 0.1789, 0.7884, 0.7992], ["Zn", 0.1408, 0.7816, 0.4996], ["O", 0.5553, 0.1912, 0.6899], ["Zn", 0.7477, 0.0572, 0.84], ["Zn", 0.1853, 0.3231, 0.8685], ["O", 0.9821, 0.2291, 0.5247], ["O", 0.9081, 0.4663, 0.573], ["O", 0.4796, 0.7498, 0.7354], ["O", 0.2377, 0.5371, 0.9557], ["Ga", 0.9862, 0.8178, 0.5807], ["O", 0.64, 0.661, 0.5865], ["Ga", 0.7405, 0.511, 0.703], ["O", 0.9904, 0.3802, 0.8173], ["O", 0.7077, 0.4178, 0.8369], ["Zn", 0.0596, 0.558, 0.5544]]}, "definitions": "The barrier for holes is the channel's valence edge less the insulator's, and that for electrons is the insulator's conduction edge less the channel's. By our own rule, the glass's valence edge passes over one filled level for every 20 anions, which in oxides usually puts it 0.2 to 0.7 eV under the highest, and with nitrogen can put it further. Its conduction edge passes over up to as many empty levels that are spread over fewer than ten atoms.", "notes_on_the_results": {"why_null": "Most of this design's stacks have no gap, so charge can cross their interfaces and pin the line-up. The mean barriers are left null, as are those of each stack with no gap."}, "run_times": ["r²SCAN and HSE06 on the channel's crystal in our DFT code (8 atoms): 26 s on 16 vCPUs (Intel Xeon).", "melt, quench and vibrations of the glass with PET-MAD, 6 runs (131 atoms): 2,308 to 2,856 s each on 4 vCPUs (AMD EPYC).", "r²SCAN relaxation of the glass in our DFT code, 6 runs (131 atoms): 234 to 1,365 s each on 16 vCPUs (AMD EPYC, Intel Xeon).", "levels of the glass in our DFT code, once with HSE06 and twice with dielectric-dependent PBE0, 6 runs (131 atoms): 646 to 1,236 s each on 16 vCPUs (Intel Xeon).", "melt and quench of the insulator on the channel with PET-MAD, 10 runs (242 atoms): 723 to 1,331 s each on 16 vCPUs (AMD EPYC, Intel Xeon).", "r²SCAN relaxation of the stack in our DFT code, 10 runs (242 atoms): 180 to 331 s each on 16 vCPUs (AMD EPYC, Intel Xeon)."]}